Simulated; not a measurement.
{"formula": "Ni2TaGa", "space_group": "Fm-3m", "property": "surface energy and work function", "of": {"face": "(1 0 0)", "termination": "half a plane of Ni, with TaGa at 1.48 Å beneath it as cut"}, "method": {"name": "r²SCAN on a slab", "program": "dft", "known_error": "In our r²SCAN tests, work functions were 0.2 eV too low on average and up to 0.7 (37 faces of 16 crystals), and five elements' mean surface energies within 21% of measurement; compounds' are untested."}, "notes": ["The slab has no spin, so any moment that Ni would take up at the face is left out.", "The surface stress is rough: in our test on one face of a metal, it went from 0.8 to 1.9 N/m with the mesh and the thickness.", "The cut leaves half of one plane on each side, and a face that ends in a whole plane can have very different values.", "The cut breaks 22.8 Ni–Ga (2.56 Å), 22.8 Ni–Ni (2.96 Å), 22.8 Ni–Ta (2.56 Å) and 11.4 Ta–Ga (2.96 Å) bonds per nm², for the two new faces together.", "The slab is bare and stoichiometric. A learned potential (PET-OMat) chose its cut and starting positions, from which r²SCAN relaxed it. A reconstruction may have been missed, and no other thickness was tried.", "The values leave out spin–orbit coupling.", "The remaining notes are on the crystal's structure and ground state.", "A real form can lie above another if it is made at high pressure or temperature. DFT can also misrank two forms, as r²SCAN puts rutile above anatase, and hcp Co above bcc."], "structure": {"cell": {"a": 5.922}, "sites": [["Ni", "8c", 0.25, 0.25, 0.25], ["Ta", "4a", 0, 0, 0], ["Ga", "4b", 0.5, 0.5, 0.5]], "relaxed_in": "r²SCAN", "starting_structure": "a measured one from the Crystallography Open Database", "slab": {"atoms": 40, "thickness_A": 14.8, "surface_cell": {"a": 4.19, "b": 8.38, "gamma": 90.0}}}, "values": {"surface_energy_J_per_m2": 2.67, "work_function_eV": 4.58, "tensile_surface_stress_averaged_over_directions_N_per_m": 3.2, "outer_atoms_move_out_from_slab_middle_A": {"Ni": -0.23}}, "ground_state": {"method": "r²SCAN", "program": "dft", "energy_above_hull_meV_per_atom": 37, "magnetic_order": "none"}, "notes_on_the_results": {"notes": ["Another cut of this face gives 2.58 J/m², as the mean of its two sides.", "The remaining notes are on the crystal's structure and ground state.", "The crystal lies 37 meV per atom above another structure of this formula, one from Alexandria in space group P6_3/mmc."]}, "run_times": {"this_property": ["The learned potential PET-OMat, first guess at the structure, which DFT may not use (4 atoms): 9 s on 4 vCPUs (AMD EPYC).", "The learned potential PET-OMat, screening and relaxations of candidate slabs, 3 runs (at most 112 atoms): from 31 s (1 face) to 93 s (7 faces) on 16 vCPUs (AMD EPYC), summing to 2.8 min.", "r²SCAN relaxation in a fixed cell, 5 runs (cell with vacuum): from 17 s (20 atoms, 81 k-points, 5 steps) to 73 s (40 atoms, 45 k-points, 6 steps) on 16 vCPUs (AMD EPYC), summing to 3.6 min.", "r²SCAN single point, 6 runs: from 21 s (20 atoms, 169 k-points, cell with vacuum) to 66 s (40 atoms, 104 k-points, cell with vacuum) on 16 vCPUs (AMD EPYC), summing to 4.0 min.", "r²SCAN single point, 4 runs: from 26 s (4 atoms, 3,211 k-points) to 89 s (8 atoms, 1,976 k-points) on 4 vCPUs (AMD EPYC), summing to 3.4 min.", "Together these used 3.0 vCPU-hours.", "These runs were for 5 cuts of its faces together."]}}